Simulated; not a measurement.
{"formula": "UO2", "space_group": "Fm-3m", "property": "the elastic constants, and the bulk, shear and Young's moduli", "method": {"name": "small strains, starting from the crystal as relaxed in optB86b-vdW", "program": "VASP 6.6.1", "run_in": "optB86b-vdW", "as_run": ["VASP strained the relaxed crystal, in optB86b-vdW."], "in_general": "The cell is strained slightly along each independent direction, its atoms are relaxed, and the elastic constants are read from the stresses, in the ground state's own method and magnetic order. The moduli are Hill's means for a dense polycrystal at 0 K. They say how a perfect crystal gives at first, and nothing of when it yields or breaks. Our DFT code, VASP or ABINIT gives the forces and stresses, and our own scripts fit the constants to them. Outside our DFT code they also relax the atoms, and they correct VASP's stress for its cutoff.", "caveats": ["The ground state's runs didn't search the filling of the open d or f shell, so a state of lower energy, perhaps with a gap, may have been missed."]}, "notes": ["VASP strained the relaxed crystal, in optB86b-vdW."], "values": {"bulk_modulus_in_GPa": 212, "shear_modulus_in_GPa": 94, "Young's_modulus_in_GPa": 245}, "structure": {"cell": {"a": 5.394}, "sites": [["U", "4a", 0, 0, 0], ["O", "8c", 0.25, 0.25, 0.25]], "relaxed_in": "optB86b-vdW", "starting_structure": "a measured one from the Crystallography Open Database"}, "notes_on_the_results": {"notes": ["Elastic constants in GPa (atoms relaxed under strains of about 2%): C₁₁ = 385, C₁₂ = 126, C₄₄ = 75.0.", "A polycrystal, by Hill's mean: bulk modulus 212 GPa, shear modulus 93.6 GPa, Young's modulus 245 GPa, Poisson's ratio 0.31."]}, "run_times": {"this_calculation": ["The learned potential PET-OMat, finite-difference Hessian to precondition DFT's relaxation, 3 runs (3 atoms): 1 to 11 s each on 4 vCPUs (AMD EPYC), summing to 22 s.", "VASP, optB86b-vdW relaxation in a fixed cell for the elastic constants, 3 runs (3 atoms, 19×19×19 k-mesh, spin-polarised): from 1.8 min (1 step) to 13 min (3 steps) on 16 vCPUs, summing to 21 min.", "Together these used 5.6 vCPU-hours."]}}